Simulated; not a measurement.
{"material": "NaNbO₃/AgTaO₃ on LaAl₀.₅Sc₀.₅O₃(001)", "family": "junctions of perovskite oxides", "design": {"substrate": "LaAl0.5Sc0.5O3", "face": "001", "first": "NaNbO3", "second": "AgTaO3"}, "junction": "NaNbO₃/AgTaO₃ on LaAl₀.₅Sc₀.₅O₃(001)", "structure": "perovskite", "substrate": "LaAl₀.₅Sc₀.₅O₃", "face": "(001)", "method": {"program": "dft", "version": "0.2.0 for most permittivities and relaxations of superlattices", "settings": "PAW at 520 eV. Each layer is relaxed in r²SCAN as a strained bulk crystal. Its band edges are those of a dielectric-dependent hybrid, which is PBE0 with its share of exact exchange set once to the inverse of the layer's electronic permittivity in r²SCAN. r²SCAN adds the shifts from a finer k-mesh and from spin–orbit coupling. The potentials at the atoms of an r²SCAN superlattice line up the two layers, whose middles are held while the interfaces relax, and the barriers are the mean of its two interfaces'."}, "check_against_measurements": {"summary": "The barrier for holes was compared with five measured junctions (Schafranek et al., 2011; Treske et al., 2015; Baniecki et al., 2017; Kim et al., 2019; Hoffmann et al., 2026), which are too few for a verdict. Two of the five are photoemission values that their authors think 0.3 and 0.4 eV too small, and two more junctions were left out since laboratories disagree. Its mean error was 0.58 eV in a value, more than the measured values' mean size of 0.34 eV, and 0.43 eV in a change between two junctions, which beats predicting no change (0.73 eV) only through one of the five. Two barriers calculated as 1.1 eV were measured as 0.16 and 0.30 eV, and one calculated as −0.54 eV as 0.15 eV. HSE06, which hadn't been chosen beforehand, did better on the same five, with 0.37 eV in a value and 0.16 eV in a change. The barrier for electrons did worse than predicting no change, with a mean error of 1.2 eV on six junctions, whose values were derived from valence offsets and gaps, or from tunnelling fits that their authors call underestimates (Kim et al., 2017 and 2019; Cho et al., 2021). Alloys and the gaps are unchecked.", "properties": {"barrier for holes": {"bar": "missed, with too few cases, an error in a change of 0.43 eV, against a bar of 0.35 and 0.73 for predicting no change, and an error in a value of 0.58 eV, against a bar of 0.17", "least_change_taken_as_resolved": "0.75 eV"}}, "failed": {"barrier for electrons": "an error in a change of 0.83 eV, against a bar of 0.13 and 0.27 for predicting no change"}}, "warnings": "An alloy is one small ordered cell, the interfaces are undoped, and the atoms don't vibrate. Whether a layer could be grown, or would relax its strain, separate or take another structure, is untested. Each bulk layer keeps a centre of inversion, so a ferroelectric is calculated unpolarised. The superlattice's free planes can polarise. In five junctions with a titanate, barring their moves in the plane changed the r²SCAN line-up by up to 0.05 eV. Relaxed in the DFT code's r²SCAN, eleven alloys' lattice constants lay from 0.1% below to 0.8% above the interpolated ones, so an alloy's strains can be out by that much. Two B cations in equal amounts are in rock-salt order, whose gap may be far from a random alloy's. The layers share an AO plane at one interface and a BO₂ plane at the other, and the barriers are the mean of the two. Those planes leave no charge even where the cations' valences differ, so any electron gas is left out.", "definitions": "The barrier for electrons is the second layer's conduction edge less the first's, and that for holes is the first's valence edge less the second's. Of the four methods, the last is the result, and the only one that the check against measurements speaks of. The substrate only sets the lattice in the plane. Strain is positive under tension, against a lattice that in an alloy is interpolated linearly between calculated ones.", "barriers_from_the_first_layer_into_the_second_eV": {"r²SCAN": {"electrons": 0.521, "holes": -0.586}, "HSE06": {"electrons": 0.596, "holes": -0.461}, "dielectric-dependent hybrid": {"electrons": 0.557, "holes": -0.553}, "that hybrid with spin–orbit coupling": {"electrons": 0.553, "holes": -0.647}}, "calculated_alignment": "staggered (type II)", "layers": [{"material": "NaNbO₃", "is_an_ordered_model_of_an_alloy": false, "strains_along_the_cell_vectors_in_the_plane_percent": [1.02, 1.02], "principal_strains_in_the_plane_percent": [1.02, 1.02], "strain_along_the_growth_percent": -0.25, "mean_bonds_A": {"Nb–O": 1.989}, "mean_B_O_B_angles_degrees": {"in the plane": 159.2, "across the plane": 156.6}, "electronic_permittivity_r2scan": 5.58, "share_of_exact_exchange": 0.179, "orbitals_of_the_edges_r2scan": {"valence": {"O 2p": 0.996}, "conduction": {"O 2p": 0.014, "Nb 4d": 0.986}}, "gap_eV": {"r²SCAN": 2.376, "HSE06": 3.282, "dielectric-dependent hybrid": 3.424, "that hybrid with spin–orbit coupling": 3.411}, "structure_before_relaxing_A": {"symbols": ["O", "O", "O", "O", "O", "O", "O", "O", "O", "O", "O", "O", "Nb", "Nb", "Nb", "Nb", "Na", "Na", "Na", "Na"], "cell": [[5.548, 0.0, 0.0], [0.0, 5.548, 0.0], [0.0, 0.0, 7.719866]], "positions": [[1.2483, 1.5257, -0.192993], [4.0223, 1.2483, 0.192993], [1.5257, 4.2997, -0.192993], [4.2997, 4.0223, 0.192993], [0.277405, 0.0, 1.929966], [2.496595, 2.774, 1.929966], [1.2483, 1.5257, 4.052926], [4.0223, 1.2483, 3.66694], [1.5257, 4.2997, 4.052926], [4.2997, 4.0223, 3.66694], [-0.277405, 0.0, 5.789899], [3.051405, 2.774, 5.789899], [0.0, 0.0, 0.0], [2.774, 2.774, 0.0], [0.0, 0.0, 3.859933], [2.774, 2.774, 3.859933], [2.774, 0.0, 1.929966], [0.0, 2.774, 1.929966], [2.774, 0.0, 5.789899], [0.0, 2.774, 5.789899]]}, "structure_after_relaxing_A": {"symbols": ["O", "O", "O", "O", "O", "O", "O", "O", "O", "O", "O", "O", "Nb", "Nb", "Nb", "Nb", "Na", "Na", "Na", "Na"], "cell": [[5.548, 0.0, 0.0], [0.0, 5.548, 0.0], [0.0, 0.0, 7.747774]], "positions": [[1.229062, 1.54304, 7.46467], [4.003062, 1.23096, 0.283104], [1.544938, 4.31704, 7.46467], [4.318938, 4.00496, 0.283104], [0.396631, 0.063722, 1.936943], [2.377369, 2.837722, 1.936943], [1.229062, 1.54304, 4.156991], [4.003062, 1.23096, 3.590783], [1.544938, 4.31704, 4.156991], [4.318938, 4.00496, 3.590783], [5.151369, -0.063722, 5.81083], [3.170631, 2.710278, 5.81083], [0.0, 0.0, 0.0], [2.774, 2.774, 0.0], [0.0, 0.0, 3.873887], [2.774, 2.774, 3.873887], [2.805272, -0.117084, 1.936943], [-0.031272, 2.656916, 1.936943], [2.742728, 0.117084, 5.81083], [0.031272, 2.891084, 5.81083]]}}, {"material": "AgTaO₃", "is_an_ordered_model_of_an_alloy": false, "strains_along_the_cell_vectors_in_the_plane_percent": [-0.11, -0.11], "principal_strains_in_the_plane_percent": [-0.11, -0.11], "strain_along_the_growth_percent": 0.14, "mean_bonds_A": {"Ta–O": 1.989}, "mean_B_O_B_angles_degrees": {"in the plane": 161.0, "across the plane": 162.5}, "electronic_permittivity_r2scan": 5.93, "share_of_exact_exchange": 0.169, "orbitals_of_the_edges_r2scan": {"valence": {"O 2p": 0.435, "Ag 4d": 0.56}, "conduction": {"Ta 5d": 1.0}}, "gap_eV": {"r²SCAN": 2.311, "HSE06": 3.416, "dielectric-dependent hybrid": 3.427, "that hybrid with spin–orbit coupling": 3.316}, "structure_before_relaxing_A": {"symbols": ["O", "O", "O", "O", "O", "O", "O", "O", "O", "O", "O", "O", "Ta", "Ta", "Ta", "Ta", "Ag", "Ag", "Ag", "Ag"], "cell": [[5.548, 0.0, 0.0], [0.0, 5.548, 0.0], [0.0, 0.0, 7.859095]], "positions": [[1.2483, 1.5257, -0.196491], [4.0223, 1.2483, 0.196491], [1.5257, 4.2997, -0.196491], [4.2997, 4.0223, 0.196491], [0.277381, 0.0, 1.964774], [2.496619, 2.774, 1.964774], [1.5257, 1.2483, 4.126039], [4.2997, 1.5257, 3.733057], [1.2483, 4.0223, 4.126039], [4.0223, 4.2997, 3.733057], [-0.277381, 0.0, 5.894321], [3.051381, 2.774, 5.894321], [0.0, 0.0, 0.0], [2.774, 2.774, 0.0], [0.0, 0.0, 3.929548], [2.774, 2.774, 3.929548], [2.774, 0.0, 1.964774], [0.0, 2.774, 1.964774], [2.774, 0.0, 5.894321], [0.0, 2.774, 5.894321]]}, "structure_after_relaxing_A": {"symbols": ["O", "O", "O", "O", "O", "O", "O", "O", "O", "O", "O", "O", "Ta", "Ta", "Ta", "Ta", "Ag", "Ag", "Ag", "Ag"], "cell": [[5.548, 0.0, 0.0], [0.0, 5.548, 0.0], [0.0, 0.132973, 7.864868]], "positions": [[1.210678, 1.69497, 7.650733], [3.984678, 1.212003, 0.214136], [1.563322, 4.46897, 7.650733], [4.337322, 3.986003, 0.214136], [0.302102, 0.033243, 1.966217], [2.471898, 2.807243, 1.966217], [1.563322, 1.278489, 4.14657], [4.337322, 1.628484, 3.718298], [1.210678, 4.052489, 4.14657], [3.984678, 4.402484, 3.718298], [5.245898, 0.09973, 5.898651], [3.076102, 2.87373, 5.898651], [0.0, 0.0, 0.0], [2.774, 2.774, -0.0], [0.0, 0.066486, 3.932434], [2.774, 2.840486, 3.932434], [2.76532, 0.033243, 1.966217], [0.00868, 2.807243, 1.966217], [2.78268, 0.09973, 5.898651], [-0.00868, 2.87373, 5.898651]]}}], "superlattice": {"thicknesses_A": {"AgTaO₃": 21.6, "NaNbO₃": 25.2}, "atoms_held": [1, 3, 6, 8, 11, 14, 17, 20, 23, 26, 29, 31, 34, 36, 39, 42, 45, 48, 51, 53, 56, 59, 63, 66, 70, 73, 76, 79, 82, 85, 89, 92, 95, 98, 102, 105, 108, 111, 115, 118], "structure_before_relaxing_A": {"symbols": ["O", "O", "O", "O", "O", "O", "O", "O", "O", "O", "O", "O", "O", "O", "O", "O", "O", "O", "O", "O", "O", "O", "O", "O", "O", "O", "O", "O", "O", "O", "O", "O", "O", "Ta", "Ta", "Ta", "Ta", "Ta", "Ta", "Ta", "Ta", "Ta", "Ta", "Ta", "Ag", "Ag", "Ag", "Ag", "Ag", "Ag", "Ag", "Ag", "Ag", "Ag", "Ag", "O", "O", "O", "O", "O", "O", "O", "O", "O", "O", "O", "O", "O", "O", "O", "O", "O", "O", "O", "O", "O", "O", "O", "O", "O", "O", "O", "O", "O", "O", "O", "O", "O", "O", "O", "O", "O", "O", "O", "Nb", "Nb", "Nb", "Nb", "Nb", "Nb", "Nb", "Nb", "Nb", "Nb", "Nb", "Nb", "Nb", "Na", "Na", "Na", "Na", "Na", "Na", "Na", "Na", "Na", "Na", "Na", "Na", "Na"], "cell": [[5.548, 0.0, 0.0], [0.0, 5.548, 0.0], [0.0, 0.365676, 46.808652]], "positions": [[1.210678, 1.927673, 46.594517], [1.210678, 1.69497, 7.650733], [1.210678, 1.827943, 15.515601], [3.984678, 1.344976, 8.079004], [3.984678, 1.477949, 15.943872], [1.563322, 4.701673, 46.594517], [1.563322, 4.46897, 7.650733], [1.563322, 4.601943, 15.515601], [4.337322, 4.118976, 8.079004], [4.337322, 4.251949, 15.943872], [0.302102, 0.033243, 1.966217], [0.302102, 0.166216, 9.831085], [0.302102, 0.299189, 17.695953], [2.471898, 2.807243, 1.966217], [2.471898, 2.940216, 9.831085], [2.471898, 3.073189, 17.695953], [1.563322, 1.278489, 4.14657], [1.563322, 1.411462, 12.011438], [1.563322, 1.544435, 19.876306], [4.337322, 1.628484, 3.718298], [4.337322, 1.761457, 11.583166], [4.337322, 1.89443, 19.448034], [1.210678, 4.052489, 4.14657], [1.210678, 4.185462, 12.011438], [1.210678, 4.318435, 19.876306], [3.984678, 4.402484, 3.718298], [3.984678, 4.535457, 11.583166], [3.984678, 4.66843, 19.448034], [5.245898, 0.09973, 5.898651], [5.245898, 0.232703, 13.763519], [3.076102, 2.87373, 5.898651], [3.076102, 3.006703, 13.763519], [3.076102, 3.139676, 21.628387], [0.0, 0.0, -0.0], [0.0, 0.132973, 7.864868], [0.0, 0.265946, 15.729736], [2.774, 2.906973, 7.864868], [2.774, 3.039946, 15.729736], [0.0, 0.066486, 3.932434], [0.0, 0.199459, 11.797302], [0.0, 0.332432, 19.66217], [2.774, 2.840486, 3.932434], [2.774, 2.973459, 11.797302], [2.774, 3.106432, 19.66217], [2.76532, 0.033243, 1.966217], [2.76532, 0.166216, 9.831085], [2.76532, 0.299189, 17.695953], [0.00868, 2.807243, 1.966217], [0.00868, 2.940216, 9.831085], [0.00868, 3.073189, 17.695953], [2.78268, 0.09973, 5.898651], [2.78268, 0.232703, 13.763519], [5.53932, 2.87373, 5.898651], [5.53932, 3.006703, 13.763519], [5.53932, 3.139676, 21.628387], [1.229062, 1.908716, 23.282227], [1.229062, 1.908716, 31.030001], [1.229062, 1.908716, 38.777775], [4.003062, 1.596636, 23.848435], [4.003062, 1.596636, 31.596209], [4.003062, 1.596636, 39.343983], [4.003062, 1.23096, 0.283104], [1.544938, 4.682716, 23.282227], [1.544938, 4.682716, 31.030001], [1.544938, 4.682716, 38.777775], [4.318938, 4.370636, 23.848435], [4.318938, 4.370636, 31.596209], [4.318938, 4.370636, 39.343983], [4.318938, 4.00496, 0.283104], [0.396631, 0.429398, 25.502274], [0.396631, 0.429398, 33.250048], [0.396631, 0.429398, 40.997822], [2.377369, 3.203398, 25.502274], [2.377369, 3.203398, 33.250048], [2.377369, 3.203398, 40.997822], [1.229062, 1.908716, 27.722322], [1.229062, 1.908716, 35.470096], [1.229062, 1.908716, 43.21787], [4.003062, 1.596636, 27.156114], [4.003062, 1.596636, 34.903888], [4.003062, 1.596636, 42.651662], [1.544938, 4.682716, 27.722322], [1.544938, 4.682716, 35.470096], [1.544938, 4.682716, 43.21787], [4.318938, 4.370636, 27.156114], [4.318938, 4.370636, 34.903888], [4.318938, 4.370636, 42.651662], [5.151369, 0.301954, 21.628387], [5.151369, 0.301954, 29.376161], [5.151369, 0.301954, 37.123935], [5.151369, 5.849954, 44.871709], [3.170631, 3.075954, 29.376161], [3.170631, 3.075954, 37.123935], [3.170631, 3.075954, 44.871709], [0.0, 0.365676, 23.565331], [0.0, 0.365676, 31.313105], [0.0, 0.365676, 39.060879], [2.774, 3.139676, 23.565331], [2.774, 3.139676, 31.313105], [2.774, 3.139676, 39.060879], [2.774, 2.774, 0.0], [0.0, 0.365676, 27.439218], [0.0, 0.365676, 35.186992], [0.0, 0.365676, 42.934766], [2.774, 3.139676, 27.439218], [2.774, 3.139676, 35.186992], [2.774, 3.139676, 42.934766], [2.805272, 0.248592, 25.502274], [2.805272, 5.796592, 33.250048], [2.805272, 5.796592, 40.997822], [5.516728, 3.022592, 25.502274], [5.516728, 3.022592, 33.250048], [5.516728, 3.022592, 40.997822], [2.742728, 0.48276, 21.628387], [2.742728, 0.48276, 29.376161], [2.742728, 0.48276, 37.123935], [2.742728, 0.48276, 44.871709], [0.031272, 3.25676, 29.376161], [0.031272, 3.25676, 37.123935], [0.031272, 3.25676, 44.871709]]}, "structure_after_relaxing_A": {"symbols": ["O", "O", "O", "O", "O", "O", "O", "O", "O", "O", "O", "O", "O", "O", "O", "O", "O", "O", "O", "O", "O", "O", "O", "O", "O", "O", "O", "O", "O", "O", "O", "O", "O", "Ta", "Ta", "Ta", "Ta", "Ta", "Ta", "Ta", "Ta", "Ta", "Ta", "Ta", "Ag", "Ag", "Ag", "Ag", "Ag", "Ag", "Ag", "Ag", "Ag", "Ag", "Ag", "O", "O", "O", "O", "O", "O", "O", "O", "O", "O", "O", "O", "O", "O", "O", "O", "O", "O", "O", "O", "O", "O", "O", "O", "O", "O", "O", "O", "O", "O", "O", "O", "O", "O", "O", "O", "O", "O", "O", "Nb", "Nb", "Nb", "Nb", "Nb", "Nb", "Nb", "Nb", "Nb", "Nb", "Nb", "Nb", "Nb", "Na", "Na", "Na", "Na", "Na", "Na", "Na", "Na", "Na", "Na", "Na", "Na", "Na"], "cell": [[5.548, 0.0, 0.0], [0.0, 5.548, 0.0], [0.0, 0.365676, 46.808652]], "positions": [[1.178492, 1.93705, 46.521225], [1.210678, 1.69497, 7.650733], [1.210418, 1.830442, 15.51869], [3.984678, 1.344976, 8.079004], [3.98388, 1.480772, 15.950717], [1.58575, 4.711524, 46.524653], [1.563322, 4.46897, 7.650733], [1.561846, 4.602818, 15.510694], [4.337322, 4.118976, 8.079004], [4.337022, 4.254082, 15.946876], [0.321659, 0.010763, 1.963016], [0.302102, 0.166216, 9.831085], [0.309394, 0.29711, 17.700105], [2.44915, 2.796326, 1.96523], [2.471898, 2.940216, 9.831085], [2.461691, 3.089431, 17.699022], [1.561719, 1.2728, 4.149875], [1.563322, 1.411462, 12.011438], [1.573975, 1.544871, 19.907358], [4.336728, 1.619781, 3.706127], [4.337322, 1.761457, 11.583166], [4.346622, 1.907729, 19.444242], [1.211277, 4.046276, 4.154362], [1.210678, 4.185462, 12.011438], [1.23648, 4.34809, 19.920696], [3.984623, 4.39489, 3.709794], [3.984678, 4.535457, 11.583166], [3.965964, 4.697826, 19.469982], [5.243116, 0.096147, 5.896434], [5.245898, 0.232703, 13.763519], [3.078434, 2.867806, 5.897219], [3.076102, 3.006703, 13.763519], [3.103546, 3.161159, 21.618651], [-0.017558, 0.131475, 0.001558], [0.0, 0.132973, 7.864868], [0.003082, 0.268769, 15.734287], [2.774, 2.906973, 7.864868], [2.776331, 3.04273, 15.730451], [0.00465, 0.063237, 3.930527], [0.0, 0.199459, 11.797302], [-0.011651, 0.281277, 19.673519], [2.776157, 2.839544, 3.928423], [2.774, 2.973459, 11.797302], [2.770141, 3.04347, 19.665012], [2.757346, 0.051831, 1.968145], [2.76532, 0.166216, 9.831085], [2.762412, 0.288417, 17.695357], [0.019073, 2.81518, 1.964547], [0.00868, 2.940216, 9.831085], [0.009661, 3.071311, 17.702438], [2.783929, 0.097062, 5.897675], [2.78268, 0.232703, 13.763519], [5.537749, 2.868943, 5.89764], [5.53932, 3.006703, 13.763519], [5.520003, 3.101152, 21.616763], [1.160508, 2.005575, 23.337012], [1.229062, 1.908716, 31.030001], [1.190284, 1.923251, 38.795452], [3.923892, 1.561306, 23.841148], [4.003062, 1.596636, 31.596209], [3.956477, 1.540025, 39.319799], [3.931936, 1.14662, 0.207532], [1.626785, 4.797398, 23.347821], [1.544938, 4.682716, 31.030001], [1.582811, 4.697133, 38.796663], [4.377136, 4.351061, 23.861838], [4.318938, 4.370636, 31.596209], [4.364332, 4.313856, 39.320276], [4.387304, 3.923502, 0.204789], [0.366548, 0.50211, 25.503337], [0.396631, 0.429398, 33.250048], [0.351603, 0.382182, 41.00363], [2.400933, 3.262674, 25.504913], [2.377369, 3.203398, 33.250048], [2.419453, 3.15267, 41.002723], [1.169982, 1.992205, 27.712792], [1.229062, 1.908716, 35.470096], [1.152397, 1.965225, 43.197311], [3.930515, 1.560978, 27.163116], [4.003062, 1.596636, 34.903888], [3.934751, 1.524174, 42.698339], [1.602604, 4.76622, 27.706333], [1.544938, 4.682716, 35.470096], [1.619808, 4.740289, 43.195469], [4.389705, 4.335223, 27.157744], [4.318938, 4.370636, 34.903888], [4.385253, 4.297715, 42.693228], [5.208636, 0.38443, 21.621178], [5.161482, 0.327128, 29.373182], [5.151369, 0.301954, 37.123935], [5.193427, 5.805377, 44.877908], [3.160945, 3.104986, 29.373871], [3.170631, 3.075954, 37.123935], [3.125488, 3.038756, 44.876455], [0.038365, 0.208577, 23.572235], [0.0, 0.365676, 31.313105], [-0.033028, 0.512674, 39.061682], [2.749604, 2.986396, 23.578434], [2.774, 3.139676, 31.313105], [2.806335, 3.286496, 39.060207], [2.789135, 2.912756, -0.001815], [0.028536, 0.2171, 27.432984], [0.0, 0.365676, 35.186992], [-0.035577, 0.534574, 42.945196], [2.742943, 2.990301, 27.436006], [2.774, 3.139676, 35.186992], [2.807851, 3.309795, 42.941046], [2.819012, 0.11213, 25.503713], [2.805272, 5.796592, 33.250048], [2.707683, 6.00738, 41.00155], [5.503948, 2.886667, 25.507863], [5.516728, 3.022592, 33.250048], [5.612774, 3.230517, 40.999561], [2.805767, 0.202184, 21.552166], [2.777534, 0.407729, 29.40819], [2.742728, 0.48276, 37.123935], [2.736379, 0.628226, 44.875089], [-0.004503, 3.184453, 29.410611], [0.031272, 3.25676, 37.123935], [0.03672, 3.389623, 44.871991]]}}, "run_times": ["r²SCAN relaxation of a strained layer in the DFT code, 4 runs (20 atoms): 20 to 52 s each on 16 vCPUs (AMD EPYC).", "r²SCAN bands and permittivity of a strained layer in the DFT code, 2 runs (20 atoms): 63 to 118 s each on 16 vCPUs (AMD EPYC).", "r²SCAN, HSE06, dielectric-dependent hybrid and spin–orbit levels of a strained layer in the DFT code, 2 runs (20 atoms): 89 to 121 s each on 16 vCPUs (AMD EPYC).", "r²SCAN relaxation of the superlattice (120 atoms): 312 s on 16 vCPUs (AMD EPYC)."]}